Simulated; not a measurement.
{"formula": "Rb4CdCl6", "space_group": "R-3c", "property": "refractive index and optical absorption", "method": {"name": "r²SCAN+rVV10 by independent particles, moved to HSE06's gap, without excitons, local fields, phonons or spin–orbit coupling", "program": "dft", "known_error": "In our tests on 54 crystals with direct gaps over 1.2 eV, it missed the refractive index measured below the gap by 3% on average, while Abbe numbers were about a quarter too high, and absorption near the edge was often only half the measured."}, "notes": ["The onsets rest on HSE06's gap, which is too narrow in such halides, and leave out excitons, which lower a real edge and so take back part of that error. In our tests on five, that gap lay from 1.5 eV under the measured edge of absorption to 0.3 above it.", "The remaining notes are on the crystal's structure and ground state.", "The gap of a halide in r²SCAN+rVV10 is typically 25 to 35% too narrow, by our tests."], "structure": {"cell": {"a": 12.319, "c": 15.5}, "sites": [["Rb", "6a", 0, 0, 0.25], ["Rb", "18e", 0.374, 0, 0.25], ["Cd", "6b", 0, 0, 0], ["Cl", "36f", 0.0281, 0.1884, 0.401]], "relaxed_in": "r²SCAN+rVV10", "starting_structure": "a measured one from the Crystallography Open Database"}, "values": {"refractive_index_at_long_wavelengths": 1.64, "electronic_permittivity": 2.67, "refractive_index_at_589_nm": 1.66, "refractive_index_at_589_nm_by_polarisation": {"across c": 1.65, "along c": 1.66}, "birefringence_at_long_wavelengths": 0.006, "birefringence_at_589_nm": 0.006, "abbe_number": 45, "onset_of_direct_absorption_at_1_per_μm_eV": 5.71, "onset_above_band_gap_eV": 0.25, "onset_of_direct_absorption_at_10_per_μm_eV": 6.17, "direct_absorption_at_589_nm_per_μm": 0, "efficiency_of_an_ideal_solar_cell_0.5_μm_thick_by_direct_absorption_percent": 0.0}, "measured": ["Measured: refractive index 1.58 (at 589 nm)."], "ground_state": {"method": "r²SCAN+rVV10", "program": "dft", "energy_above_hull_meV_per_atom": 0, "magnetic_order": "none"}, "notes_on_the_results": {"notes": ["Every transition is moved up by 0.81 eV, which makes the least direct gap 5.53 eV, as in HSE06. The band gap in HSE06 is 5.45 eV, and without phonons nothing is absorbed between the two.", "The transition across r²SCAN+rVV10's least direct gap, at Γ, is forbidden or nearly so: its Kane energy 2|p|²/m is under 0.01 eV. The first transition at that point whose mean Kane energy is 1 eV or more lies 0.17 eV higher.", "The polarisations' onsets lie close together: their spread, from where one reaches 1 per μm to where all do, is 0.07 eV.", "Up to 13 eV, the mean ε₂, smoothed, has peaks of 1.2 at 6.5 eV, 3.4 at 8.0 eV, 3.1 at 9.1 eV and 3.0 at 11.9 eV."]}, "run_times": {"this_property": ["HSE06 single point with band energies (22 atoms, 3×3×3 k-mesh, bands at 3 k-points): 40 s on 32 vCPUs (AMD EPYC).", "r²SCAN+rVV10 single point with independent-particle optics, 2 runs (22 atoms, 32 k-points): 48 s (1 k-point for the optics, 65 empty bands) and 24 min (118 empty bands) on 4 vCPUs (AMD EPYC).", "Together these used 2.0 vCPU-hours."]}}